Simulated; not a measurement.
{"formula": "C18H10FeN6Pd", "space_group": "Pnnm", "property": "orbital make-up of the electronic states", "method": {"name": "r²SCAN+rVV10, with Löwdin's projections of the states", "program": "our DFT code", "known_error": "In our tests on 61 crystals, our DFT code and VASP agreed within 0.05 eV on a centre and 1 point on a share nine times in ten, but another choice of orbitals often changes a share by 10 to 60% of itself, and typically moves a centre by 0.1 eV, or by 0.3 for an early metal's d and 0.7 for a metal's p."}, "notes": ["Our DFT code projects the states on free atoms' orbitals, made orthogonal by Löwdin's method, and our own script averages over energy, so counts and shares are approximate.", "A shell's centre is the mean energy of the middle 80% of its filled states, over all its element's atoms, and its marks are the means around their 10% and 90% points. Its count includes its share of the bonds, so a formally empty shell has one too.", "What a shell has below the lowest energy that is counted, as in the 2s bands of N, O and F, is left out, so its count can be short.", "Energies are from the valence-band top, and states are counted down to −12 eV. A shell may have gaps between its marks, so its centre is a mean and needn't be a level. Weight in a distant band can pull a mark far out, and the centre too.", "The shares of the highest filled and the lowest empty state are means over any states that are degenerate with them. Those within 0.3 eV can differ, since a flatter band nearby can outweigh that state.", "The rest of the states lies in shells that aren't named, such as most elements' outer s, or in no orbital, as between the atoms. Most metals' empty p shells aren't projected on, so their neighbours' counts and shares take in part of that weight.", "The remaining notes are on the crystal's structure and ground state.", "The gap in r²SCAN+rVV10 is typically 20 to 30% too narrow, by our tests."], "caution": "The crystal's structure or ground state is in some doubt; see the notes after the results.", "structure": {"cell": {"a": 7.077, "b": 16.955, "c": 7.066}, "sites": [["Fe", "2a", 0, 0, 0], ["Pd", "2c", 0, 0.5, 0], ["C", "4g", 0.0622, 0.2486, 0], ["C", "4g", 0.0915, 0.167, 0], ["C", "4g", 0.1243, 0.7236, 0], ["C", "4g", 0.2176, 0.3014, 0], ["C", "4g", 0.2289, 0.8577, 0], ["C", "4g", 0.27, 0.7779, 0], ["C", "4g", 0.3451, 0.3487, 0], ["C", "8h", 0.1961, 0.5124, 0.1967], ["N", "4g", 0.0508, 0.8851, 0], ["N", "8h", 0.186, 0.0129, 0.1893], ["H", "4g", 0.1512, 0.6607, 0], ["H", "4g", 0.2329, 0.1428, 0], ["H", "4g", 0.3394, 0.9017, 0], ["H", "4g", 0.4161, 0.759, 0], ["H", "4g", 0.4553, 0.3916, 0]], "relaxed_in": "r²SCAN+rVV10", "starting_structure": "a measured one from the Crystallography Open Database"}, "values": {"filled_shells": {"Fe 3d": {"electrons_per_atom": 6.5, "centre_eV": -1.02, "lower_mark_eV": -5.9, "upper_mark_eV": -0.1}, "Pd 4d": {"electrons_per_atom": 8.8, "centre_eV": -3.64, "lower_mark_eV": -7.6, "upper_mark_eV": -1.8}, "C 2p": {"electrons_per_atom": 2.6, "centre_eV": -5.13, "lower_mark_eV": -8.8, "upper_mark_eV": -2.0}, "N 2p": {"electrons_per_atom": 3.5, "centre_eV": -5.04, "lower_mark_eV": -8.3, "upper_mark_eV": -2.8}, "H 1s": {"electrons_per_atom": 0.6, "centre_eV": -7.11, "lower_mark_eV": -9.5, "upper_mark_eV": -4.5}}, "shares_within_0.3_eV_of_the_valence_band_top_percent": {"Fe 3d": 80, "C 2p": 16, "Pd 4d": 2, "N 2p": 1, "the rest": 1}, "shares_within_0.3_eV_of_the_conduction_band_bottom_percent": {"C 2p": 75, "N 2p": 18, "Fe 3d": 2, "the rest": 5}, "shares_of_the_highest_filled_state_percent": {"Fe 3d": 82, "C 2p": 15, "N 2p": 3}, "shares_of_the_lowest_empty_state_percent": {"C 2p": 72, "N 2p": 23, "the rest": 5}}, "ground_state": {"method": "r²SCAN+rVV10", "program": "our DFT code", "energy_above_hull_meV_per_atom": 350, "magnetic_order": "none"}, "notes_on_the_results": {"notes": ["The remaining notes are on the crystal's structure and ground state.", "Its volume ends 12% smaller than in the measured structure from which it began. The calculation leaves out thermal and zero-point expansion.", "An atom of Fe has a shortest bond of 1.89 Å, against 2.04 in the starting structure. So it may have ended in a lower spin state than the real crystal's, and then the structure, moments and gap aren't the real one's.", "The crystal's relaxation began in space group P2_12_12 with 72 atoms in the primitive cell, and ended within 0.03 Å of the higher symmetry of space group Pnnm."]}, "run_times": {"this_property": ["Our DFT code, r²SCAN+rVV10 single point with density of states (72 atoms, 48 k-points, 256-point k-mesh for the density of states): 6.1 min on 16 vCPUs (AMD EPYC)."]}}